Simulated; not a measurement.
{"material": "amorphous Sn₅₇In₂₂Zn₁₁Ga₁₀ oxide", "nominal_atomic_percent": {"Ga": 3.66, "In": 8.06, "O": 63.37, "Sn": 20.88, "Zn": 4.03}, "how_its_cells_were_made": "The learned potential PET-MAD-S 1.6 cooled 6 melts of about 101 atoms (starting temperature 3500 to 3600 K) at 76 to 80 K/ps, with its pressure corrected to DFT's, to 45% of their starting temperature, and then to 300 K in a few ps. VASP, in r²SCAN+rVV10 without spin, then relaxed each glass's atoms and volume at 0 K. Springs kept the hot anions from pairing. So fast a quench leaves more disorder than a real glass has, and the composition may really crystallise or unmix.", "cell": "Number 3 of 6. One cell's values scatter about the glass's.", "atoms_in_the_cell": {"Ga": 3, "In": 9, "O": 64, "Sn": 21, "Zn": 4}, "structure": {"method": "A learned potential's quench, last relaxed in r²SCAN+rVV10 by our DFT code.", "cubic_cell_side_angstrom": 10.921, "positions_angstrom": {"Ga": [[10.13, 1.31, 0.4], [1.2, 2.36, 8.37], [8.42, 5.1, 8.33]], "In": [[8.92, 0.77, 5.63], [0.28, 8.59, 5.61], [7.46, 10.31, 0.53], [2.97, 8.42, 3.54], [0.32, 6.13, 3.04], [9.42, 2.93, 3.07], [9.49, 4.73, 0.14], [6.06, 2.59, 1.28], [2.79, 0.09, 6.29]], "O": [[5.35, 0.6, 8.65], [0.89, 3.71, 7.12], [7.69, 1.87, 7.09], [8.94, 4.57, 6.57], [9.82, 1.02, 2.19], [7.17, 10.27, 2.69], [1.49, 7.44, 4.43], [3.3, 8.98, 1.52], [5.13, 3.57, 5.92], [9.9, 7.39, 6.79], [7.89, 2.4, 4.46], [8.25, 3.82, 9.65], [9.53, 8.8, 9.37], [7.1, 7.42, 3.15], [5.08, 1.62, 3.09], [7.16, 10.59, 5.37], [5.07, 5.62, 9.31], [9.13, 5.1, 3.42], [10.68, 3.03, 0.39], [4.79, 6.9, 6.47], [10.63, 1.81, 4.71], [7.62, 7.64, 5.84], [4.83, 9.15, 4.38], [1.67, 7.1, 7.35], [2.03, 5.83, 10.08], [9.83, 10.1, 4.38], [5.58, 4.31, 2.47], [10.43, 6.32, 1.07], [2.27, 1.95, 5.18], [6.17, 8.76, 10.62], [3.79, 8.0, 9.59], [8.8, 0.63, 10.16], [10.47, 1.58, 8.25], [2.66, 1.36, 7.9], [7.97, 3.53, 1.64], [0.89, 9.83, 7.56], [1.33, 8.56, 10.43], [4.94, 3.03, 10.31], [7.56, 5.99, 0.71], [3.0, 4.18, 4.13], [9.13, 10.23, 7.19], [1.71, 10.15, 4.74], [4.4, 6.74, 3.63], [6.56, 9.35, 7.92], [10.26, 5.44, 9.04], [3.64, 9.56, 7.55], [2.21, 2.8, 9.93], [0.49, 0.22, 10.48], [0.71, 9.54, 2.2], [4.49, 6.23, 0.72], [8.95, 9.02, 1.21], [0.53, 3.75, 2.98], [1.82, 1.07, 2.03], [7.67, 6.77, 8.86], [3.37, 10.69, 10.31], [9.81, 7.54, 3.99], [6.0, 0.76, 0.46], [3.12, 3.91, 1.21], [6.69, 4.53, 7.6], [6.95, 5.33, 4.75], [3.14, 4.52, 8.09], [2.19, 6.45, 2.07], [4.68, 0.79, 5.57], [0.17, 5.33, 5.12]], "Sn": [[0.44, 0.23, 3.39], [6.25, 6.76, 10.41], [3.86, 1.54, 9.54], [3.77, 5.24, 2.56], [8.3, 8.37, 7.68], [4.09, 2.54, 4.6], [1.02, 3.53, 4.99], [8.59, 8.89, 3.16], [5.87, 7.33, 4.86], [2.17, 8.59, 8.49], [1.13, 5.43, 8.19], [4.85, 5.18, 7.32], [2.79, 7.36, 0.38], [7.3, 5.37, 2.63], [5.79, 10.85, 4.01], [10.29, 10.56, 8.81], [7.21, 3.56, 5.94], [1.91, 10.32, 0.79], [3.56, 4.51, 10.22], [9.1, 6.13, 5.31], [5.0, 9.59, 9.14]], "Zn": [[10.15, 7.94, 0.1], [1.46, 2.95, 1.39], [6.36, 0.29, 7.03], [8.49, 2.14, 8.83]]}}, "density": {"method": "The volume that VASP's r²SCAN+rVV10 gave after the learned potential's quench.", "known_error": "It was 4% from the measured density (root mean square) in 45 oxide glasses and dense films.", "g_per_cm3": 6.4}, "thermal_conductivity": {"method": "Calculated by the harmonic theory of Allen and Feldman, in r²SCAN+rVV10 without spin, by our plane-wave PAW DFT code. That relaxed the cell's atoms again at its volume, to 0.003 eV/Å, and found its force constants by perturbation theory, at 500 eV and Γ. They were interpolated to 4×4×4 wavevectors, with the long-ranged forces of the Born charges. A mode's diffusivity sums its couplings to the others by the heat flux, and we gave that sum's delta function a Gaussian's standard deviation of 1 meV, which is four spacings of the lower half of the modes. The modes have Bose–Einstein statistics, and the structure is frozen at every temperature. Anharmonicity, the long free paths of sound waves, any electrons' heat and a film's interfaces are left out.", "known_error": "It usually reads low, and it failed its check on films. For about 55 bulk oxide glasses at room temperature, it gave a median 0.8 of the measured value, and 0.65 to 1.1 for eight in ten. About a quarter of those were measured as diffusivities, which we multiplied by our own heat capacities. For 19 oxide and nitride films the median was 0.8 too, but that range was 0.5 to 1.6, and it predicted the changes between one laboratory's films no better than assuming none. In–Zn and In–Ga–Zn oxides read 0.45 to 0.75, and no oxide of Hf or Zr could be checked. Other temperatures are nearly unchecked, and the cold values can be much lower still, as Si₃N₄'s was at 100 K.", "at_300_k_w_per_m_k": 0.762, "along_x_y_and_z_at_300_k_w_per_m_k": [0.73, 0.801, 0.756], "by_temperature_w_per_m_k": {"100 K": 0.422, "150 K": 0.556, "200 K": 0.65, "250 K": 0.716, "300 K": 0.762, "400 K": 0.819, "500 K": 0.851, "600 K": 0.869}}, "dielectric_response": {"method": "Perturbation theory in r²SCAN+rVV10 by our DFT code, on a shifted 2×2×2 mesh, with the ions' part from the harmonic modes at Γ. One soft mode can dominate that part in a cell.", "known_error": "These weren't themselves checked against measurements. In 356 oxide cells both constants were a median 2% above those of a method in VASP, whose static constant erred by about 25% against measured oxides. That one was 1.6 to 1.8 times too high for five of nine films with much La or Zr, and only 0.4 to 0.6 of the four highest measured constants, those of Nb₂O₅, SrTa₂O₆, LaLuO₃ and a bismuth borate.", "electronic_dielectric_constant": 4.23, "static_dielectric_constant": 13.0, "mean_born_charges_e": {"Ga": 2.9, "In": 3.36, "O": -2.05, "Sn": 3.98, "Zn": 2.23}}, "run_times": ["r²SCAN+rVV10 relaxation, perturbation theory with a field and Allen–Feldman sums in our DFT code (101 atoms): 664 s on 16 vCPUs (AMD EPYC)."]}